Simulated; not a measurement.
{"material": "amorphous SiO₂/largely crystalline HfO₂ with an oxide layer of Tb", "family": "dipole layers between amorphous silica and largely crystalline hafnia", "design": {"dopant": "Tb", "codopant": null, "share": 50}, "added_cations_1e14_per_cm2": {"Tb": 7.26}, "method": "Learned potentials made this structure. NEP89 quenched the two films, and PET-MAD relaxed them, and then, with every mass set to 25 u, melted the middle of the stack at 5000 K, held it at 3200 K for 4.5 ps, cooled it to 1400 K in 9 ps and then to 100 K, and relaxed it. r²SCAN in our DFT code at 500 eV (PAW, Γ point, dipole correction) then relaxed it for up to 12 steps, towards 0.12 eV/Å. Atoms tagged 0 stayed where the potentials put them, and those tagged 2 moved as one body. The undoped stacks' and crystalline oxides' values were calculated beforehand in our DFT code, with the same PAW files. A threshold shift is the vacuum step of a blank, which is the same stack with a layer of HfO₂, less this stack's. The learned potential is poor for open 4f shells, so it melted Y in place of Tb, and only the DFT relaxation tells the two apart. There Tb is trivalent, with its 4f electrons held in the core, so their levels are left out of the gap.", "check_against_measurements": "This method missed its check: for six elements, differences between mean shifts were 0.32 V off, where 0.25 was allowed and predicting no change gives 0.44. That supports a large change's direction, and not its size. The other quantities are unchecked. No measured shift was compared for Tb.", "limits": "There is no silicon channel, gate metal or fixed charge, and the layer was put at the interface by hand. The potentials have no explicit long-range electrostatics. PET-MAD's energies favour large dipoles more than r²SCAN's do, so it probably exaggerates differences between layers. The slab's free faces can set its gap. The melt's height is fixed by an assumed volume for each oxide, which the added thickness mostly repeats.", "note": "This is one small glass. Its step scatters from glass to glass by 0.6 to 1.2 V, depending on the layer, so only the mean of many is a prediction. A state's shares are as our DFT code divides it among the atoms, and another division would give other shares.", "caution": "Some of these results are doubtful; see the notes after them.", "zero_of_the_shifts": "The blank only adds HfO₂ to HfO₂, which should shift nothing, yet its vacuum step lies 0.26 ± 0.05 V from that of the stack with no layer, for an unknown cause. So the zero of these shifts is unsure by about that much, and those from the blank were mostly more negative than the measured ones.", "threshold_shift_of_all_cells_V": {"mean": -0.387, "standard_error": 0.08, "cells": 128, "mean_from_the_stack_with_no_layer": -0.123}, "r2SCAN": {"vacuum_step_hafnia_less_silica_eV": -1.802, "slab_gap_eV": 3.506, "highest_filled_state_shares": {"O": 0.95, "Si": 0.04, "Hf": 0.0, "Tb": 0.01}, "lowest_empty_state_shares": {"O": 0.41, "Si": 0.0, "Hf": 0.59, "Tb": 0.0}, "threshold_shift_V": 0.253, "largest_force_left_eV_per_angstrom": 0.112, "dopants": {"Tb": {"effective_coordination_number": 5.22, "oxygen_bond_angstrom": 2.272, "share_of_its_oxygens_on_Si": 0.59, "share_of_its_oxygens_on_Hf": 0.41}}, "Si_O_Si_bridges": 40, "oxygens_on_one_Si": 16, "O_O_bonds": 0}, "structure_from_the_learned_potentials": {"cell_angstrom": [10.5, 10.5, 29.0], "elements": "O O Si O O O O O O O Si O O O Si Si O O Si Si O O Si Si O O Si O Si Si O Si Si Si Si Si O Si Si O Si O Si O O O O O Si O O O O O O Si O O O O O O O Si O O Si O O O O O Hf O O Hf O O O O O Hf Hf Hf O Hf O O O O Hf O O O Hf O O Hf Hf O O O O O O O Hf O O O Hf Hf Hf O O O O O O O O Hf O O O Hf Hf Hf O Hf O Hf O O Hf O O O O Hf Hf Hf O O Tb Tb Tb Tb O O O O Tb O Tb O Tb O O O Tb O O O", "tags": "01011101001011010000100101111100011100000000010100001111011111011111100021121221221111222221221111221121121221112112212122112112122221121122122111111111111111111111", "positions_angstrom": [[8.918, 8.432, 8.214], [1.35, 4.113, 11.519], [9.775, 1.052, 6.98], [8.007, 10.319, 9.901], [10.354, 9.167, 10.223], [5.758, 0.358, 10.886], [4.837, 8.443, 7.812], [7.754, 6.039, 14.145], [6.283, 1.078, 8.428], [0.777, 1.049, 6.393], [4.586, 8.312, 13.328], [5.702, 6.305, 5.384], [1.182, 1.724, 12.367], [5.059, 6.709, 9.852], [7.134, 6.383, 6.256], [2.641, 1.295, 13.011], [3.78, 4.45, 5.129], [2.109, 9.531, 5.268], [1.842, 8.138, 6.11], [5.511, 2.351, 7.782], [2.59, 0.141, 14.087], [2.535, 3.349, 7.082], [4.111, 5.93, 5.78], [8.621, 3.515, 10.334], [6.579, 3.515, 7.56], [3.49, 2.56, 13.588], [0.986, 2.6, 11.011], [3.03, 6.13, 11.39], [8.808, 7.297, 13.903], [9.432, 9.96, 9.249], [4.159, 5.885, 7.403], [8.142, 3.76, 7.282], [2.794, 3.078, 8.652], [3.527, 3.497, 14.898], [1.884, 5.33, 10.541], [1.02, 3.726, 16.421], [8.94, 2.442, 6.681], [2.239, 0.499, 5.966], [9.228, 8.556, 6.624], [8.087, 7.658, 5.854], [5.133, 6.892, 8.247], [8.111, 5.044, 6.256], [3.501, 2.99, 5.818], [4.367, 2.756, 8.851], [4.866, 2.257, 6.308], [9.902, 2.581, 10.715], [2.849, 6.98, 5.461], [5.335, 4.674, 11.673], [3.508, 9.333, 8.142], [3.264, 0.193, 7.248], [6.653, 6.576, 7.798], [2.259, 8.384, 7.678], [3.264, 7.966, 14.203], [0.663, 6.272, 10.197], [4.915, 5.051, 19.991], [4.249, 10.325, 11.014], [0.204, 7.961, 6.166], [2.572, 4.586, 9.278], [7.391, 2.43, 10.417], [4.184, 9.069, 11.979], [1.486, 7.959, 16.384], [8.363, 0.544, 16.476], [8.663, 4.085, 8.792], [6.884, 0.968, 9.94], [3.576, 9.827, 9.639], [8.631, 4.765, 11.35], [4.658, 6.061, 11.308], [1.806, 2.201, 9.622], [2.364, 2.978, 15.885], [9.102, 10.183, 6.371], [2.8, 1.732, 5.036], [9.939, 0.973, 8.6], [10.314, 7.989, 23.538], [3.453, 5.028, 14.373], [8.71, 2.734, 19.576], [6.814, 2.742, 23.54], [1.726, 5.044, 20.158], [1.567, 4.035, 23.912], [3.314, 1.266, 22.151], [5.052, 10.344, 20.315], [10.312, 9.241, 21.954], [3.314, 2.74, 23.538], [5.009, 1.03, 18.567], [10.26, 9.142, 19.881], [1.504, 2.511, 20.109], [8.538, 6.474, 18.831], [8.564, 1.596, 23.964], [3.314, 6.517, 22.152], [6.815, 6.516, 22.152], [8.563, 9.285, 23.912], [8.564, 5.404, 22.44], [8.482, 10.446, 20.293], [10.315, 6.519, 22.148], [1.563, 1.594, 23.962], [1.693, 1.079, 18.459], [8.687, 7.856, 12.415], [4.979, 7.758, 16.693], [0.001, 3.848, 19.761], [3.314, 7.99, 23.539], [5.064, 1.594, 23.964], [1.594, 10.343, 20.244], [8.677, 8.389, 15.145], [10.314, 1.268, 22.152], [6.885, 5.256, 18.286], [8.581, 7.875, 20.279], [5.065, 6.844, 23.964], [5.248, 6.664, 18.311], [6.813, 9.24, 21.956], [10.313, 3.991, 21.958], [5.153, 7.84, 19.956], [6.826, 9.009, 19.931], [8.362, 1.062, 18.475], [6.816, 7.989, 23.539], [1.352, 7.886, 19.864], [1.503, 0.265, 16.638], [5.06, 4.035, 23.913], [8.561, 4.036, 23.914], [6.699, 2.376, 18.017], [6.814, 1.267, 22.152], [5.175, 2.532, 20.077], [8.566, 6.844, 23.964], [5.064, 0.154, 22.439], [9.95, 7.997, 18.087], [3.374, 2.29, 18.348], [3.314, 3.99, 21.954], [3.316, 3.612, 19.945], [6.777, 3.781, 19.711], [1.563, 0.155, 22.437], [7.071, 7.782, 18.186], [5.064, 5.405, 22.44], [5.063, 9.284, 23.912], [8.563, 0.155, 22.439], [6.814, 3.989, 21.956], [10.263, 6.478, 13.983], [3.244, 8.787, 19.869], [1.562, 9.285, 23.91], [3.238, 7.06, 18.558], [8.489, 5.126, 20.353], [3.314, 9.239, 21.955], [10.314, 2.74, 23.54], [1.29, 6.777, 18.052], [1.563, 5.405, 22.44], [1.563, 6.844, 23.964], [10.211, 5.426, 18.44], [3.312, 9.62, 15.843], [9.212, 4.379, 13.568], [10.242, 9.542, 16.391], [9.358, 7.223, 10.501], [3.373, 10.114, 18.347], [5.202, 0.48, 16.466], [0.571, 2.926, 17.802], [5.207, 6.928, 12.658], [6.657, 9.079, 16.195], [5.56, 9.123, 14.315], [5.867, 4.888, 13.74], [1.633, 5.251, 16.715], [1.843, 6.45, 14.705], [5.037, 3.476, 15.507], [10.217, 0.159, 18.458], [6.757, 10.304, 18.416], [6.666, 2.083, 15.734], [3.414, 1.021, 11.617], [10.422, 3.829, 15.28], [7.428, 3.292, 14.118]]}, "structure_after_r2SCAN": {"cell_angstrom": [10.5, 10.5, 29.0], "elements": "O O Si O O O O O O O Si O O O Si Si O O Si Si O O Si Si O O Si O Si Si O Si Si Si Si Si O Si Si O Si O Si O O O O O Si O O O O O O Si O O O O O O O Si O O Si O O O O O Hf O O Hf O O O O O Hf Hf Hf O Hf O O O O Hf O O O Hf O O Hf Hf O O O O O O O Hf O O O Hf Hf Hf O O O O O O O O Hf O O O Hf Hf Hf O Hf O Hf O O Hf O O O O Hf Hf Hf O O Tb Tb Tb Tb O O O O Tb O Tb O Tb O O O Tb O O O", "tags": "01011101001011010000100101111100011100000000010100001111011111011111100021121221221111222221221111221121121221112112212122112112122221121122122111111111111111111111", "positions_angstrom": [[8.918, 8.432, 8.214], [1.38, 4.075, 11.546], [9.775, 1.052, 6.98], [8.005, 10.304, 9.89], [10.343, 9.153, 10.236], [5.759, 0.339, 10.892], [4.837, 8.443, 7.812], [7.755, 5.799, 14.094], [6.283, 1.078, 8.428], [0.777, 1.049, 6.393], [4.636, 8.164, 13.23], [5.702, 6.305, 5.384], [1.168, 1.677, 12.347], [5.044, 6.686, 9.839], [7.134, 6.383, 6.256], [2.614, 1.171, 12.964], [3.78, 4.45, 5.129], [2.109, 9.531, 5.268], [1.842, 8.138, 6.11], [5.511, 2.351, 7.782], [2.522, -0.026, 13.981], [2.535, 3.349, 7.082], [4.111, 5.93, 5.78], [8.584, 3.506, 10.315], [6.579, 3.515, 7.56], [3.544, 2.38, 13.549], [0.983, 2.579, 11.01], [3.005, 6.117, 11.391], [8.774, 7.069, 13.809], [9.436, 9.954, 9.252], [4.159, 5.885, 7.403], [8.142, 3.76, 7.282], [2.794, 3.078, 8.652], [3.575, 3.333, 14.844], [1.868, 5.298, 10.55], [1.016, 3.512, 16.273], [8.94, 2.442, 6.681], [2.239, 0.499, 5.966], [9.228, 8.556, 6.624], [8.087, 7.658, 5.854], [5.133, 6.892, 8.247], [8.111, 5.044, 6.256], [3.501, 2.99, 5.818], [4.367, 2.756, 8.851], [4.866, 2.257, 6.308], [9.885, 2.623, 10.774], [2.849, 6.98, 5.461], [5.224, 4.528, 11.524], [3.508, 9.333, 8.142], [3.264, 0.193, 7.248], [6.653, 6.576, 7.798], [2.259, 8.384, 7.678], [3.306, 7.816, 14.081], [0.62, 6.204, 10.221], [4.883, 4.815, 19.814], [4.271, 10.248, 10.997], [0.204, 7.961, 6.166], [2.564, 4.584, 9.28], [7.387, 2.4, 10.409], [4.262, 8.941, 11.89], [1.474, 7.766, 16.206], [8.348, 0.335, 16.327], [8.663, 4.085, 8.792], [6.877, 0.944, 9.933], [3.567, 9.802, 9.632], [8.517, 4.759, 11.313], [4.629, 5.967, 11.245], [1.784, 2.206, 9.611], [2.397, 2.796, 15.802], [9.102, 10.183, 6.371], [2.8, 1.732, 5.036], [9.939, 0.973, 8.6], [10.277, 7.73, 23.362], [3.494, 4.856, 14.31], [8.696, 2.508, 19.414], [6.777, 2.482, 23.364], [1.696, 4.807, 20.008], [1.53, 3.776, 23.736], [3.277, 1.007, 21.974], [5.028, 10.104, 20.145], [10.276, 8.982, 21.778], [3.277, 2.481, 23.362], [4.988, 0.808, 18.404], [10.224, 8.898, 19.7], [1.473, 2.277, 19.958], [8.505, 6.242, 18.648], [8.527, 1.337, 23.788], [3.277, 6.258, 21.976], [6.778, 6.257, 21.976], [8.526, 9.026, 23.736], [8.528, 5.145, 22.263], [8.451, 10.205, 20.122], [10.278, 6.26, 21.972], [1.526, 1.335, 23.786], [1.673, 0.848, 18.318], [8.581, 7.694, 12.355], [4.945, 7.583, 16.55], [-0.021, 3.62, 19.588], [3.277, 7.731, 23.363], [5.027, 1.335, 23.788], [1.561, 10.097, 20.085], [8.653, 8.152, 15.05], [10.277, 1.008, 21.976], [6.848, 5.03, 18.097], [8.55, 7.632, 20.108], [5.028, 6.585, 23.788], [5.208, 6.442, 18.119], [6.776, 8.981, 21.78], [10.276, 3.732, 21.782], [5.113, 7.604, 19.773], [6.79, 8.768, 19.756], [8.344, 0.839, 18.326], [6.778, 7.73, 23.363], [1.314, 7.654, 19.677], [1.498, 0.094, 16.499], [5.023, 3.776, 23.737], [8.524, 3.777, 23.738], [6.693, 2.155, 17.863], [6.777, 1.008, 21.976], [5.155, 2.303, 19.913], [8.53, 6.585, 23.788], [5.027, -0.105, 22.263], [9.911, 7.786, 17.905], [3.348, 2.056, 18.201], [3.277, 3.731, 21.778], [3.288, 3.385, 19.777], [6.748, 3.559, 19.521], [1.526, -0.104, 22.261], [7.036, 7.555, 18.026], [5.027, 5.146, 22.264], [5.026, 9.025, 23.736], [8.526, -0.104, 22.263], [6.777, 3.73, 21.78], [10.237, 6.265, 13.833], [3.21, 8.539, 19.693], [1.525, 9.026, 23.734], [3.2, 6.822, 18.38], [8.436, 4.896, 20.172], [3.277, 8.98, 21.779], [10.277, 2.481, 23.364], [1.251, 6.575, 17.851], [1.526, 5.146, 22.264], [1.526, 6.585, 23.788], [10.194, 5.214, 18.288], [3.32, 9.443, 15.719], [9.235, 4.15, 13.429], [10.24, 9.361, 16.2], [9.298, 7.182, 10.419], [3.351, 9.884, 18.194], [5.18, 0.296, 16.331], [0.566, 2.729, 17.661], [5.255, 6.773, 12.589], [6.678, 8.889, 16.081], [5.593, 8.996, 14.209], [5.888, 4.657, 13.575], [1.575, 5.06, 16.515], [1.858, 6.289, 14.493], [5.082, 3.315, 15.449], [10.195, -0.067, 18.293], [6.738, 10.079, 18.25], [6.684, 1.85, 15.554], [3.38, 0.909, 11.576], [10.408, 3.524, 15.143], [7.415, 3.051, 13.902]]}, "notes_on_the_results": {"known_limit": "Where our DFT code holds a lanthanide's 4f shell in the core, it uses pslibrary's PAW files with an added f projector. That projector was set by agreement with VASP, so a repeat in VASP isn't wholly independent. "}, "run_times": ["melt and quench of 2 cells with the learned potential PET-MAD, 64 runs (164 atoms): 2,140 to 5,360 s each on 4 vCPUs (AMD EPYC, Intel Xeon).", "r²SCAN relaxation in our DFT code, 128 runs (164 atoms): 125 to 1,209 s each on 16 vCPUs (AMD EPYC, Intel Xeon).", "HSE06 single point in our DFT code, 4 runs (164 atoms): 485 to 1,834 s each on 16 vCPUs (AMD EPYC, Intel Xeon)."]}